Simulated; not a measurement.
{"series": "recombinative desorption, as the site changes (reaction: Cl* + H* → HCl(g); crystal: Ge; face: (001)-2×1; cover of the other sites: H; strain: strained by +1.5% in its plane)", "what_changes": "the site", "about": "These values are gathered from the members' own records, and the series may have further members that aren't given here. A pair of members is compared in the methods that have both. The methods disagree on it if two put it in opposite orders, each by more than any stated margin, and it's otherwise too close to tell if one is within that margin. Signs are counted likewise. A percentage is null where the mean size is within the margin. Agreement between methods doesn't show that they're right.", "quantities": [{"quantity": "the barrier from the lowest earlier minimum on the surface to the saddle, in eV", "methods_and_checks": ["Plane-wave PAW DFT on slabs in the DFT code, with no zero-point terms. A learned potential proposed the structures, r²SCAN+rVV10 converged them, and any other method is a single point on those. This sort of step missed our check against measurements. Against 6 measured barriers to the desorption of H₂ from Si, Ge and diamond, and of HCl and HBr from Ge, with zero-point terms added and the lowest of our mechanisms for each, r²SCAN+rVV10 was off by 0.33 eV on average (15% of their mean size), and too high in 4. On the same structures the error was 0.34 eV (15%) in HSE06-D3(BJ), 0.43 eV (19%) in rev-vdW-DF2, 0.49 eV (21%) in RPBE. Of 8 differences over 0.3 eV between those cases, r²SCAN+rVV10 had the right sign in 8, and was off by 0.63 eV (39%) on average. Most of the references rest on desorption peaks with an assumed prefactor, and are uncertain by about 15%. The largest misses, on diamond, are each for one mechanism. RPBE has no dispersion term, so can put a state that dispersion binds, as it does a large adsorbed molecule, far too high. The methods' agreement is therefore also counted without it. A value “on a cluster” is a hybrid's on the slab, corrected to the named method on a cluster that is cut from it, and so isn't independent of that hybrid's."], "members": [{"member": "at neighbouring atoms of two dimers in one row (Ge–Cl and Ge–H)", "note": "The path rises with no saddle."}, {"member": "at the two atoms of one dimer (Ge–Cl and Ge–H)", "note": "The path rises with no saddle."}, {"member": "with both atoms from the first of two neighbouring top atoms that aren't dimerised (GeH–Cl and GeH–H)", "r²SCAN+rVV10": 1.93, "CCSD(T) on a cluster": 2.19, "HSE06-D3(BJ)": 2.02, "rev-vdW-DF2": 1.68, "RPBE": 1.64, "ωB97M-V": 2.23}, {"member": "with one atom from each of two neighbouring top atoms that aren't dimerised (GeH–Cl and GeH–H)", "r²SCAN+rVV10": 1.95, "HSE06-D3(BJ)": 2.01, "rev-vdW-DF2": 1.7, "RPBE": 1.7, "ωB97M-V on a cluster": 2.28}], "agreement": {"margin": 0.03, "all methods but CCSD(T) on a cluster and RPBE and ωB97M-V on a cluster": {"on_each_member's_sign": {"agree": 2, "disagree": 0}, "on_each_pair's_order": {"agree": 0, "disagree": 0, "too_close_to_tell": 1}}, "all methods": {"on_each_member's_sign": {"agree": 2, "disagree": 0}, "on_each_pair's_order": {"agree": 0, "disagree": 0, "too_close_to_tell": 1}}, "HSE06-D3(BJ) against r²SCAN+rVV10": {"on_each_member's_sign": {"agree": 2, "disagree": 0}, "on_each_pair's_order": {"agree": 0, "disagree": 0, "too_close_to_tell": 1}, "mean_difference": 0.075, "mean_absolute_difference_as_percent_of_the_mean_size": 3.9, "mean_absolute_difference_in_changes_between_members_as_percent_of_their_mean_size": null}, "rev-vdW-DF2 against r²SCAN+rVV10": {"on_each_member's_sign": {"agree": 2, "disagree": 0}, "on_each_pair's_order": {"agree": 0, "disagree": 0, "too_close_to_tell": 1}, "mean_difference": -0.25, "mean_absolute_difference_as_percent_of_the_mean_size": 12.9, "mean_absolute_difference_in_changes_between_members_as_percent_of_their_mean_size": null}, "RPBE against r²SCAN+rVV10": {"on_each_member's_sign": {"agree": 2, "disagree": 0}, "on_each_pair's_order": {"agree": 0, "disagree": 0, "too_close_to_tell": 1}, "mean_difference": -0.27, "mean_absolute_difference_as_percent_of_the_mean_size": 13.9, "mean_absolute_difference_in_changes_between_members_as_percent_of_their_mean_size": null}}}, {"quantity": "the largest rise on the whole way from the reactants to the products, any desorption included, in eV", "methods_and_checks": ["Plane-wave PAW DFT on slabs in the DFT code, with no zero-point terms. A learned potential proposed the structures, r²SCAN+rVV10 converged them, and any other method is a single point on those. This sort of step missed our check against measurements. Against 6 measured barriers to the desorption of H₂ from Si, Ge and diamond, and of HCl and HBr from Ge, with zero-point terms added and the lowest of our mechanisms for each, r²SCAN+rVV10 was off by 0.33 eV on average (15% of their mean size), and too high in 4. On the same structures the error was 0.34 eV (15%) in HSE06-D3(BJ), 0.43 eV (19%) in rev-vdW-DF2, 0.49 eV (21%) in RPBE. Of 8 differences over 0.3 eV between those cases, r²SCAN+rVV10 had the right sign in 8, and was off by 0.63 eV (39%) on average. Most of the references rest on desorption peaks with an assumed prefactor, and are uncertain by about 15%. The largest misses, on diamond, are each for one mechanism. RPBE has no dispersion term, so can put a state that dispersion binds, as it does a large adsorbed molecule, far too high. The methods' agreement is therefore also counted without it. A value “on a cluster” is a hybrid's on the slab, corrected to the named method on a cluster that is cut from it, and so isn't independent of that hybrid's."], "members": [{"member": "at neighbouring atoms of two dimers in one row (Ge–Cl and Ge–H)", "note": "No saddle was found.", "r²SCAN+rVV10": 2.36, "HSE06-D3(BJ)": 2.35, "rev-vdW-DF2": 1.92, "RPBE": 1.66, "ωB97M-V on a cluster": 2.46}, {"member": "at the two atoms of one dimer (Ge–Cl and Ge–H)", "note": "No saddle was found.", "r²SCAN+rVV10": 2.12, "HSE06-D3(BJ)": 2.08, "rev-vdW-DF2": 1.72, "RPBE": 1.46, "ωB97M-V on a cluster": 2.16}, {"member": "with both atoms from the first of two neighbouring top atoms that aren't dimerised (GeH–Cl and GeH–H)", "r²SCAN+rVV10": 1.93, "CCSD(T) on a cluster": 2.19, "HSE06-D3(BJ)": 2.02, "rev-vdW-DF2": 1.68, "RPBE": 1.64, "ωB97M-V": 2.23}, {"member": "with one atom from each of two neighbouring top atoms that aren't dimerised (GeH–Cl and GeH–H)", "r²SCAN+rVV10": 1.95, "HSE06-D3(BJ)": 2.01, "rev-vdW-DF2": 1.7, "RPBE": 1.7, "ωB97M-V on a cluster": 2.28}], "agreement": {"margin": 0.03, "all methods but RPBE and ωB97M-V on a cluster and CCSD(T) on a cluster": {"on_each_member's_sign": {"agree": 4, "disagree": 0}, "on_each_pair's_order": {"agree": 4, "disagree": 0, "too_close_to_tell": 2}}, "all methods": {"on_each_member's_sign": {"agree": 4, "disagree": 0}, "on_each_pair's_order": {"agree": 1, "disagree": 3, "too_close_to_tell": 2}}, "HSE06-D3(BJ) against r²SCAN+rVV10": {"on_each_member's_sign": {"agree": 4, "disagree": 0}, "on_each_pair's_order": {"agree": 5, "disagree": 0, "too_close_to_tell": 1}, "mean_difference": 0.025, "mean_absolute_difference_as_percent_of_the_mean_size": 2.4, "mean_absolute_difference_in_changes_between_members_as_percent_of_their_mean_size": 31.5}, "rev-vdW-DF2 against r²SCAN+rVV10": {"on_each_member's_sign": {"agree": 4, "disagree": 0}, "on_each_pair's_order": {"agree": 4, "disagree": 0, "too_close_to_tell": 2}, "mean_difference": -0.335, "mean_absolute_difference_as_percent_of_the_mean_size": 16.0, "mean_absolute_difference_in_changes_between_members_as_percent_of_their_mean_size": 49.3}, "RPBE against r²SCAN+rVV10": {"on_each_member's_sign": {"agree": 4, "disagree": 0}, "on_each_pair's_order": {"agree": 1, "disagree": 3, "too_close_to_tell": 2}, "mean_difference": -0.475, "mean_absolute_difference_as_percent_of_the_mean_size": 22.7, "mean_absolute_difference_in_changes_between_members_as_percent_of_their_mean_size": 117.8}, "ωB97M-V on a cluster against r²SCAN+rVV10": {"on_each_member's_sign": {"agree": 3, "disagree": 0}, "on_each_pair's_order": {"agree": 2, "disagree": 1}, "mean_difference": 0.157, "mean_absolute_difference_as_percent_of_the_mean_size": 7.3, "mean_absolute_difference_in_changes_between_members_as_percent_of_their_mean_size": 70.7}}}, {"quantity": "the reaction energy, in eV", "methods_and_checks": ["Plane-wave PAW DFT on slabs in the DFT code, with no zero-point terms. A learned potential proposed the structures, r²SCAN+rVV10 converged them, and any other method is a single point on those. This sort of step missed our check against measurements. Against 6 measured barriers to the desorption of H₂ from Si, Ge and diamond, and of HCl and HBr from Ge, with zero-point terms added and the lowest of our mechanisms for each, r²SCAN+rVV10 was off by 0.33 eV on average (15% of their mean size), and too high in 4. On the same structures the error was 0.34 eV (15%) in HSE06-D3(BJ), 0.43 eV (19%) in rev-vdW-DF2, 0.49 eV (21%) in RPBE. Of 8 differences over 0.3 eV between those cases, r²SCAN+rVV10 had the right sign in 8, and was off by 0.63 eV (39%) on average. Most of the references rest on desorption peaks with an assumed prefactor, and are uncertain by about 15%. The largest misses, on diamond, are each for one mechanism. RPBE has no dispersion term, so can put a state that dispersion binds, as it does a large adsorbed molecule, far too high. The methods' agreement is therefore also counted without it. A value “on a cluster” is a hybrid's on the slab, corrected to the named method on a cluster that is cut from it, and so isn't independent of that hybrid's."], "members": [{"member": "at neighbouring atoms of two dimers in one row (Ge–Cl and Ge–H)", "r²SCAN+rVV10": 2.36, "HSE06-D3(BJ)": 2.35, "rev-vdW-DF2": 1.92, "RPBE": 1.66, "ωB97M-V on a cluster": 2.46}, {"member": "at the two atoms of one dimer (Ge–Cl and Ge–H)", "r²SCAN+rVV10": 2.12, "HSE06-D3(BJ)": 2.08, "rev-vdW-DF2": 1.72, "RPBE": 1.46, "ωB97M-V on a cluster": 2.16}, {"member": "with both atoms from the first of two neighbouring top atoms that aren't dimerised (GeH–Cl and GeH–H)", "r²SCAN+rVV10": 1.53, "CCSD(T) on a cluster": 1.65, "HSE06-D3(BJ)": 1.53, "rev-vdW-DF2": 1.21, "RPBE": 0.89, "ωB97M-V": 1.66}, {"member": "with one atom from each of two neighbouring top atoms that aren't dimerised (GeH–Cl and GeH–H)", "r²SCAN+rVV10": 0.59, "HSE06-D3(BJ)": 0.6, "rev-vdW-DF2": 0.51, "RPBE": 0.16, "ωB97M-V on a cluster": 0.62}], "agreement": {"margin": 0.03, "all methods but RPBE and ωB97M-V on a cluster and CCSD(T) on a cluster": {"on_each_member's_sign": {"agree": 4, "disagree": 0}, "on_each_pair's_order": {"agree": 6, "disagree": 0}}, "all methods": {"on_each_member's_sign": {"agree": 4, "disagree": 0}, "on_each_pair's_order": {"agree": 6, "disagree": 0}}, "HSE06-D3(BJ) against r²SCAN+rVV10": {"on_each_member's_sign": {"agree": 4, "disagree": 0}, "on_each_pair's_order": {"agree": 6, "disagree": 0}, "mean_difference": -0.01, "mean_absolute_difference_as_percent_of_the_mean_size": 0.9, "mean_absolute_difference_in_changes_between_members_as_percent_of_their_mean_size": 2.7}, "rev-vdW-DF2 against r²SCAN+rVV10": {"on_each_member's_sign": {"agree": 4, "disagree": 0}, "on_each_pair's_order": {"agree": 6, "disagree": 0}, "mean_difference": -0.31, "mean_absolute_difference_as_percent_of_the_mean_size": 18.8, "mean_absolute_difference_in_changes_between_members_as_percent_of_their_mean_size": 19.7}, "RPBE against r²SCAN+rVV10": {"on_each_member's_sign": {"agree": 4, "disagree": 0}, "on_each_pair's_order": {"agree": 6, "disagree": 0}, "mean_difference": -0.608, "mean_absolute_difference_as_percent_of_the_mean_size": 36.8, "mean_absolute_difference_in_changes_between_members_as_percent_of_their_mean_size": 14.1}, "ωB97M-V on a cluster against r²SCAN+rVV10": {"on_each_member's_sign": {"agree": 3, "disagree": 0}, "on_each_pair's_order": {"agree": 3, "disagree": 0}, "mean_difference": 0.0567, "mean_absolute_difference_as_percent_of_the_mean_size": 3.4, "mean_absolute_difference_in_changes_between_members_as_percent_of_their_mean_size": 4.0}}}]}